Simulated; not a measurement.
{"material": "amorphous SiO₂/largely crystalline HfO₂ with an oxide layer of 50% Bi and 50% Rb", "family": "dipole layers between amorphous silica and largely crystalline hafnia", "design": {"dopant": "Rb", "codopant": "Bi", "share": 50}, "added_cations_1e14_per_cm2": {"Bi": 3.63, "Rb": 3.63}, "method": "Learned potentials made this structure. NEP89 quenched the two films, and PET-MAD relaxed them, and then, with every mass set to 25 u, melted the middle of the stack at 5000 K, held it at 3200 K for 4.5 ps, cooled it to 1400 K in 9 ps and then to 100 K, and relaxed it. r²SCAN at 500 eV (PAW, Γ point, dipole correction) then relaxed it for up to 12 steps, towards 0.12 eV/Å. Atoms tagged 0 stayed where the potentials put them, and those tagged 2 moved as one body. The undoped stacks' and crystalline oxides' values were calculated beforehand in the DFT code, with the same PAW files. A threshold shift is the vacuum step of a blank, which is the same stack with a layer of HfO₂, less this stack's.", "check_against_measurements": "This method missed its check: for six elements, differences between mean shifts were 0.32 V off, where 0.25 was allowed and predicting no change gives 0.44. That supports a large change's direction, and not its size. The other quantities are unchecked. No measured shift was compared for Bi. No measured shift was compared for Rb.", "limits": "There is no silicon channel, gate metal or fixed charge, and the layer was put at the interface by hand. The potentials have no explicit long-range electrostatics. PET-MAD's energies favour large dipoles more than r²SCAN's do, so it probably exaggerates differences between layers. The slab's free faces can set its gap. The melt's height is fixed by an assumed volume for each oxide, which the added thickness mostly repeats.", "note": "This is one small glass. Its step scatters from glass to glass by 0.6 to 1.2 V, depending on the layer, so only the mean of many is a prediction. A state's shares are as the DFT code divides it among the atoms, and another division would give other shares.", "zero_of_the_shifts": "The blank only adds HfO₂ to HfO₂, which should shift nothing, yet its vacuum step lies 0.26 ± 0.05 V from that of the stack with no layer, for an unknown cause. So the zero of these shifts is unsure by about that much, and those from the blank were mostly more negative than the measured ones.", "threshold_shift_of_all_cells_V": {"mean": -1.422, "standard_error": 0.084, "cells": 125, "mean_from_the_stack_with_no_layer": -1.171}, "r2SCAN": {"vacuum_step_hafnia_less_silica_eV": 0.709, "slab_gap_eV": 2.834, "highest_filled_state_shares": {"O": 0.96, "Si": 0.0, "Hf": 0.04, "Rb": 0.0, "Bi": 0.0}, "lowest_empty_state_shares": {"O": 0.46, "Si": 0.06, "Hf": 0.05, "Rb": 0.02, "Bi": 0.41}, "threshold_shift_V": -1.999, "largest_force_left_eV_per_angstrom": 0.219, "dopants": {"Bi": {"effective_coordination_number": 4.19, "oxygen_bond_angstrom": 2.233, "share_of_its_oxygens_on_Si": 0.19, "share_of_its_oxygens_on_Hf": 0.81}, "Rb": {"effective_coordination_number": 6.36, "oxygen_bond_angstrom": 2.886, "share_of_its_oxygens_on_Si": 0.64, "share_of_its_oxygens_on_Hf": 0.36}}, "Si_O_Si_bridges": 47, "oxygens_on_one_Si": 3, "O_O_bonds": 0}, "structure_from_the_learned_potentials": {"cell_angstrom": [10.5, 10.5, 29.0], "elements": "O O O Si O Si Si Si Si O O O Si O O Si O O Si O Si O O Si O Si O Si O Si O O O O O Si O O Si O Si O O O O O O Si O O O O O O O Si O Si Si Si Si O Si O O O O O Si O O O O Hf O Hf Hf O O O O O O O O O Hf Hf O O O Hf O Hf O O O O Hf O Hf O O O Hf O Hf Hf O O O O Hf Hf Hf O Hf Hf O Hf O O O Hf Hf Hf O O O Hf O Hf O O O O O O O O Hf O O O Rb O Bi Bi O Rb Rb O O O Rb Bi O O Bi O", "tags": "1010011110010111110000110000100011111101010100100001000111101011010101002212212212222111212111222221221121112122122111121111221212211121211112221111111111111111", "positions_angstrom": [[4.297, 8.05, 9.985], [8.64, 5.703, 7.329], [1.673, 1.538, 9.685], [5.654, 4.928, 6.52], [6.681, 10.021, 8.629], [5.905, 0.976, 8.961], [2.868, 6.75, 13.345], [1.678, 9.07, 11.651], [1.269, 4.632, 8.936], [6.353, 4.644, 7.966], [8.553, 8.902, 7.211], [0.347, 4.099, 11.908], [1.719, 0.686, 8.31], [6.296, 1.995, 12.423], [9.059, 5.932, 11.339], [9.222, 9.803, 11.262], [4.449, 1.17, 9.892], [8.435, 0.553, 11.898], [2.967, 1.622, 5.741], [2.766, 3.223, 5.43], [8.082, 9.222, 8.708], [2.188, 3.916, 7.799], [7.966, 7.729, 9.392], [1.94, 4.178, 11.663], [8.873, 7.211, 5.182], [7.969, 4.474, 8.176], [9.904, 9.843, 5.17], [2.728, 4.519, 6.384], [9.519, 3.462, 18.124], [0.227, 0.651, 5.711], [0.451, 7.987, 6.552], [4.494, 1.259, 5.248], [8.623, 3.085, 11.633], [9.178, 9.982, 9.649], [8.057, 4.491, 9.752], [2.887, 8.343, 9.168], [2.302, 4.788, 10.198], [6.446, 6.933, 11.281], [8.563, 2.838, 5.788], [2.78, 2.665, 11.665], [8.208, 5.837, 5.758], [6.981, 1.756, 9.91], [2.876, 1.287, 7.335], [7.31, 8.181, 16.487], [8.455, 3.114, 7.402], [5.592, 3.574, 5.654], [2.807, 6.581, 14.921], [9.53, 8.482, 5.998], [0.432, 0.506, 7.327], [6.58, 5.996, 5.711], [1.726, 0.815, 5.049], [1.744, 8.118, 10.33], [4.114, 5.325, 6.645], [0.811, 6.047, 8.338], [7.326, 1.817, 5.373], [8.034, 7.138, 10.906], [2.7, 10.412, 11.563], [2.968, 1.31, 10.68], [5.137, 7.948, 11.442], [1.43, 6.865, 7.086], [7.565, 1.872, 11.44], [1.761, 5.754, 5.935], [9.413, 4.331, 10.819], [10.411, 3.966, 9.493], [8.563, 4.352, 5.103], [4.27, 7.147, 12.57], [5.712, 1.647, 7.487], [2.532, 9.863, 8.78], [5.797, 2.002, 5.916], [5.619, 9.4, 11.944], [2.737, 7.598, 7.716], [9.898, 2.016, 5.407], [8.27, 3.103, 22.138], [9.743, 10.102, 23.522], [4.337, 1.338, 19.99], [9.745, 3.102, 23.522], [1.906, 8.352, 22.419], [9.727, 1.334, 16.043], [0.539, 4.85, 23.89], [3.019, 6.602, 22.134], [6.912, 3.419, 18.227], [5.74, 6.604, 21.941], [8.598, 1.353, 23.951], [3.347, 4.852, 23.949], [8.268, 6.605, 22.138], [4.187, 3.173, 18.226], [5.612, 3.079, 19.778], [0.392, 9.971, 19.815], [0.538, 8.353, 23.893], [6.972, 8.262, 20.273], [5.739, 10.102, 21.941], [5.509, 10.21, 19.79], [4.25, 6.223, 17.778], [0.375, 6.63, 19.789], [0.493, 3.101, 21.934], [5.787, 1.352, 23.898], [3.021, 3.102, 22.134], [8.599, 8.354, 23.951], [4.493, 3.101, 23.524], [6.85, 1.403, 20.253], [7.156, 1.353, 22.426], [3.346, 1.353, 23.948], [1.579, 6.223, 18.079], [1.656, 1.37, 20.265], [7.158, 4.853, 22.424], [1.896, 8.024, 12.865], [5.423, 6.75, 19.871], [5.91, 9.742, 16.561], [0.49, 10.101, 21.935], [4.419, 4.946, 20.118], [0.491, 6.603, 21.936], [8.6, 4.855, 23.95], [8.249, 8.29, 18.576], [7.154, 8.354, 22.428], [1.908, 4.85, 22.419], [1.704, 3.185, 18.396], [3.007, 4.791, 18.725], [2.969, 1.45, 18.396], [6.93, 4.834, 20.366], [4.49, 10.102, 23.525], [1.592, 8.28, 20.301], [6.798, 6.497, 18.336], [1.709, 4.908, 20.317], [8.239, 4.897, 18.838], [1.907, 1.352, 22.418], [9.744, 6.603, 23.522], [9.622, 8.326, 20.071], [5.788, 4.851, 23.895], [4.49, 8.445, 19.63], [4.491, 6.601, 23.525], [5.742, 3.101, 21.94], [0.683, 0.106, 16.624], [9.349, 6.558, 18.228], [8.587, 8.413, 11.791], [3.346, 8.352, 23.947], [4.731, 8.249, 15.979], [0.538, 1.353, 23.89], [9.744, 1.304, 19.573], [1.751, 10.175, 18.324], [9.702, 9.697, 17.946], [0.3, 3.082, 19.821], [3.018, 10.102, 22.135], [8.267, 10.103, 22.138], [5.786, 8.352, 23.9], [0.765, 4.016, 16.041], [9.704, 4.874, 20.212], [2.596, 7.865, 16.827], [5.092, 0.486, 13.301], [6.335, 0.19, 14.863], [0.032, 1.736, 13.475], [9.341, 8.01, 14.618], [1.115, 9.034, 15.565], [4.558, 0.128, 17.735], [6.953, 9.952, 18.308], [5.254, 4.414, 10.615], [8.407, 1.575, 17.889], [2.562, 5.216, 12.741], [2.192, 1.379, 16.441], [5.863, 6.454, 16.377], [0.242, 9.821, 11.825]]}, "structure_after_r2SCAN": {"cell_angstrom": [10.5, 10.5, 29.0], "elements": "O O O Si O Si Si Si Si O O O Si O O Si O O Si O Si O O Si O Si O Si O Si O O O O O Si O O Si O Si O O O O O O Si O O O O O O O Si O Si Si Si Si O Si O O O O O Si O O O O Hf O Hf Hf O O O O O O O O O Hf Hf O O O Hf O Hf O O O O Hf O Hf O O O Hf O Hf Hf O O O O Hf Hf Hf O Hf Hf O Hf O O O Hf Hf Hf O O O Hf O Hf O O O O O O O O Hf O O O Rb O Bi Bi O Rb Rb O O O Rb Bi O O Bi O", "tags": "1010011110010111110000110000100011111101010100100001000111101011010101002212212212222111212111222221221121112122122111121111221212211121211112221111111111111111", "positions_angstrom": [[4.445, 8.162, 9.812], [8.64, 5.703, 7.329], [1.707, 1.515, 9.696], [5.654, 4.928, 6.52], [6.681, 10.021, 8.629], [5.906, 0.977, 8.966], [3.099, 6.714, 13.181], [1.781, 9.06, 11.659], [1.274, 4.632, 8.944], [6.353, 4.644, 7.966], [8.553, 8.902, 7.211], [0.361, 4.041, 11.894], [1.719, 0.686, 8.31], [6.275, 1.962, 12.376], [9.147, 5.92, 11.285], [9.298, 9.794, 11.234], [4.46, 1.158, 9.857], [8.466, 0.552, 11.795], [2.967, 1.622, 5.741], [2.766, 3.223, 5.43], [8.082, 9.222, 8.708], [2.188, 3.916, 7.799], [8.032, 7.719, 9.355], [1.955, 4.143, 11.659], [8.873, 7.211, 5.182], [7.969, 4.474, 8.176], [9.904, 9.843, 5.17], [2.728, 4.519, 6.384], [11.109, 3.562, 17.809], [0.227, 0.651, 5.711], [0.451, 7.987, 6.552], [4.494, 1.259, 5.248], [8.584, 3.104, 11.612], [9.225, 9.962, 9.611], [8.082, 4.495, 9.737], [2.962, 8.369, 9.137], [2.298, 4.789, 10.204], [6.545, 6.932, 11.193], [8.563, 2.838, 5.788], [2.818, 2.661, 11.652], [8.208, 5.837, 5.758], [6.993, 1.783, 9.869], [2.876, 1.287, 7.335], [8.795, 8.279, 16.093], [8.455, 3.114, 7.402], [5.592, 3.574, 5.654], [3.437, 6.59, 14.726], [9.53, 8.482, 5.998], [0.432, 0.506, 7.327], [6.58, 5.996, 5.711], [1.726, 0.815, 5.049], [1.883, 8.109, 10.336], [4.114, 5.325, 6.645], [0.811, 6.047, 8.338], [7.326, 1.817, 5.373], [8.133, 7.139, 10.878], [2.788, 10.398, 11.564], [3.011, 1.29, 10.696], [5.255, 7.974, 11.284], [1.43, 6.865, 7.086], [7.555, 1.86, 11.41], [1.761, 5.754, 5.935], [9.436, 4.311, 10.81], [10.426, 3.938, 9.478], [8.563, 4.352, 5.103], [4.309, 6.991, 12.161], [5.712, 1.647, 7.487], [2.515, 9.855, 8.735], [5.797, 2.002, 5.916], [5.648, 9.372, 11.937], [2.737, 7.598, 7.716], [9.898, 2.016, 5.407], [9.913, 3.209, 21.786], [11.387, 10.208, 23.17], [5.968, 1.426, 19.652], [11.388, 3.208, 23.17], [3.549, 8.458, 22.067], [11.385, 1.527, 15.799], [2.183, 4.956, 23.538], [4.662, 6.708, 21.783], [8.497, 3.55, 17.865], [7.384, 6.71, 21.589], [10.242, 1.459, 23.599], [4.99, 4.958, 23.597], [9.911, 6.711, 21.787], [5.789, 3.238, 17.887], [7.225, 3.178, 19.422], [2.015, 10.072, 19.464], [2.182, 8.458, 23.541], [8.587, 8.381, 19.919], [7.382, 10.208, 21.589], [7.124, 10.278, 19.446], [5.638, 6.168, 17.055], [1.952, 6.742, 19.466], [2.136, 3.207, 21.582], [7.431, 1.458, 23.546], [4.665, 3.208, 21.782], [10.242, 8.46, 23.599], [6.136, 3.207, 23.173], [8.483, 1.508, 19.857], [8.8, 1.459, 22.074], [4.989, 1.459, 23.596], [3.096, 6.31, 17.765], [3.292, 1.478, 19.902], [8.801, 4.959, 22.073], [2.015, 7.944, 12.824], [7.07, 6.84, 19.586], [7.347, 9.77, 16.215], [2.133, 10.207, 21.584], [6.026, 5.092, 19.654], [2.134, 6.708, 21.584], [10.243, 4.961, 23.598], [9.838, 8.447, 18.235], [8.798, 8.459, 22.076], [3.552, 4.956, 22.067], [3.288, 3.248, 18.0], [4.569, 4.856, 18.32], [4.594, 1.53, 18.093], [8.544, 4.956, 20.01], [6.133, 10.208, 23.174], [3.2, 8.384, 19.921], [8.285, 6.562, 17.932], [3.321, 4.975, 19.951], [9.831, 5.006, 18.489], [3.55, 1.458, 22.066], [11.387, 6.708, 23.17], [11.212, 8.452, 19.715], [7.431, 4.957, 23.543], [6.102, 8.481, 19.224], [6.134, 6.707, 23.173], [7.386, 3.207, 21.588], [2.361, 0.269, 16.218], [10.881, 6.685, 17.86], [8.676, 8.406, 11.753], [4.989, 8.458, 23.595], [6.184, 8.266, 15.529], [2.182, 1.459, 23.538], [11.367, 1.39, 19.244], [3.337, 10.307, 17.942], [11.32, 9.733, 17.516], [1.917, 3.195, 19.475], [4.661, 10.208, 21.783], [9.911, 10.209, 21.786], [7.43, 8.458, 23.548], [2.422, 3.907, 15.567], [11.298, 4.996, 19.861], [4.121, 7.875, 16.526], [5.443, 0.383, 13.601], [7.262, 0.346, 14.564], [-0.298, 1.778, 13.54], [11.188, 7.558, 15.188], [2.872, 9.323, 15.069], [6.079, 0.108, 17.47], [8.511, 10.039, 17.917], [5.325, 4.398, 10.752], [9.991, 1.682, 17.616], [2.569, 5.172, 12.763], [3.958, 1.456, 16.009], [7.437, 6.521, 15.955], [0.329, 9.805, 11.789]]}, "run_times": ["melt and quench of 2 cells with the learned potential PET-MAD, 64 runs (160 atoms): 1,852 to 6,949 s each on 4 vCPUs (AMD EPYC, Intel Xeon).", "r²SCAN relaxation, 125 runs (160 atoms): 99 to 931 s each on 16 vCPUs (AMD EPYC, Intel Xeon).", "HSE06 single point, 3 runs (160 atoms): 389 to 431 s each on 16 vCPUs (AMD EPYC)."]}